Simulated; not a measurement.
{"formula": "Sr2Cu2CoO2Se2", "space_group": "I4/mmm", "property": "magnetic ground state among collinear orders", "method": {"name": "r²SCAN", "program": "dft", "known_error": "On insulators without a U in our tests, it told rightly whether a magnet has a net moment or is an antiferromagnet in 124 of 135, missed measured ordered moments by 0.4 μB on average, and gave an order to 9 of 22 that really have none. Its competing phases and elements may have used any of our builds. Put on one zero, their energies agreed within 0.13 meV per atom in nine of ten, but about one magnetic run in fifty ended in another state."}, "notes": ["The moments are spins alone, and a site's is that within a sphere whose radius is about 0.4 of its atom's shortest bond."], "caution": "Some of these results are doubtful; see the notes after them.", "values": {"magnetic_order": "antiferromagnetic", "kind_of_order_is_decided_in_this_method": true, "net_moment_μB_per_formula_unit": 0.0, "site_moments_μB": {"Co": [2.37, -2.37]}, "list_of_orders": [{"order": "the ground state's order (spins opposed in all of the Co–Co pairs at 4.02 Å and half at 9.65 Å)", "energy_meV_per_magnetic_atom": -109}, {"order": "spins opposed in half of the Co–Co pairs at 4.02 Å and half at 9.65 Å", "energy_meV_per_magnetic_atom": -46}, {"order": "spins opposed in none of the Co–Co pairs at 4.02 Å and all at 9.65 Å", "energy_meV_per_magnetic_atom": -1.4}, {"order": "parallel spins", "energy_meV_per_magnetic_atom": 0}]}, "structure": {"cell": {"a": 4.031, "c": 18.382}, "sites": [["Sr", "4e", 0, 0, 0.4119], ["Cu", "4d", 0, 0.5, 0.25], ["Co", "2a", 0, 0, 0], ["O", "4c", 0, 0.5, 0], ["Se", "4e", 0, 0, 0.1689]], "relaxed_in": "r²SCAN", "starting_structure": "a measured one from the Crystallography Open Database"}, "ground_state": {"method": "r²SCAN", "program": "dft", "energy_above_hull_meV_per_atom": 36}, "notes_on_the_results": {"notes": ["By their coarse meshes of k-points, the list's energies can be several meV off.", "Spins are opposed in all of the Co–Co pairs at 4.03 Å and in none at 5.70 Å. The spins form alternating (110) layers, 2.9 Å apart. The pairs that O bridges at over 140° are Co–O–Co at 4.03 Å (180°), all opposed.", "This is the lowest state found from five collinear starts. The list's distances and energies, per Co, are from rougher runs with fewer k-points, on the structure relaxed from parallel spins. With the two compared states relaxed and with the full k-points, this state lies 107 meV per Co below parallel spins. The list leaves out the state without moments, which lies at +1045. In the list, the states at −1.4 and 0 are metals.", "Without a U, the gap in r²SCAN of a compound with moments on an open d shell can be several times too narrow."]}}